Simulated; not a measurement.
{"property": "binding energies and charge levels of a defect pair", "host": "rutile SnO₂", "formula": "SnO2", "space_group": "P4_2/mnm", "defect": "F on a site of O next to Ga on a site of Sn", "symbol": "F_O–Ga_Sn", "method": "The defects' values and the gaps are calculated by DFT, and not measured. The main ones are the hybrid HSE06's, with PBE0's and r²SCAN's beside them where those were obtained. The program is the DFT code, a plane-wave PAW code, at 420 eV, with one mean-value k-point in each supercell. In every functional the cell is held at r²SCAN's lattice, and the host's sites and the distances between them are r²SCAN's. At each charge r²SCAN relaxed many starts in the small cell (sites, bonds made or broken, spins and random moves), and the best of those in the main cell. HSE06 then relaxed the best few at the charges that might be stable, with further starts where a carrier might settle on one atom. PBE0, whose gap is wider, relaxed HSE06's lowest states again. Charged cells have Kumagai and Oba's correction (Phys. Rev. B 89, 195205), by our own code, with the static permittivity. Band edges are the perfect crystal's in the same functional, a hybrid's from a coarse mesh plus r²SCAN's change to a fine one, and they aren't shifted to the measured gap. As a check of the size, r²SCAN's lowest structures were relaxed again in the large cell. There is no spin–orbit coupling, dispersion term or vibrational energy. Each run's spin is collinear and fixed. Open shells with no net spin were tried only on dangling bonds in a covalent crystal, or where some moments had turned over by themselves. Holes on separate anions were mostly tried only with parallel spins, so their net spin is undecided.", "known_error": "Against 60 measured levels of pairs, most of them in Si and none a deep one in an oxide, this method's HSE06 missed by 0.09 eV on average and by at most 0.42, so close levels or spins may be in the wrong order, and 14 of the 60 came out metastable or at or beyond a band's edge. Against 18 measured binding energies HSE06 missed by 0.21 eV on average and by at most 0.74, nearly always binding too strongly. Other functionals' values weren't checked against measurements. Levels in wide-gap oxides and nitrides are probably less sure, since they move with the share of exact exchange. The large cell moved about 95% of r²SCAN's levels and bindings by 0.09 eV or less, though it tends to move a layered host's further. Searching 61 defects again, with three times the random moves, found a lower state in HSE06 for 5 of them, by 0.2 to 0.5 eV, and at 7 of 183 stable charges.", "definitions": "The two parts are nearest neighbours of their kinds of site, and an interstitial lies beside its partner or on an atom beside it. A binding energy is the separate parts' energy less the pair's, so it's positive where they attract. At a fixed charge the parts share it in the cheapest way that their counted states allow, which may leave a hole (h⁺) or an electron (e⁻) to the crystal. At a given Fermi level each has its own stable charge, and electrons come and go at that level. A neutral defect is the lowest of its neutral state and its charged ones with their carriers given to the crystal, at the band's edge or self-trapped. Each charge has the lowest sites, shape and spin that were found for it, so a level may join states on unlike sites. Levels are thermodynamic. Stable charges, structures and unlabelled values are HSE06's. A level at or just beyond an edge is of a localised state, and may lie inside the real gap, above all where HSE06's is too narrow. Another functional's values are for the same charges, from its own valence band, and may lie outside its own gap. They're left out where no such state was obtained in it, or its lowest isn't counted. A state isn't counted if a carrier has over 30% of its weight spread on the far half of the atoms, so shallow, hydrogen-like levels are missing, and such a donor or acceptor shows as charged across the gap. Nor is one in which the host breaks down at an extreme charge, by joining its anions with more holes than the parts bring or by further atoms leaving their sites, though most that have a milder charge's shape do count, as do most pairs with v_O at +2. Such states weren't searched in full. A state's energy is its cell's less the perfect cell's, with its electrons exchanged at the valence band's top and no reservoir for its atoms. Its nearest atoms are in Å from its middle. An atom's moment is the spin in its share of the cell, which can be a neighbour's dangling bond's. A small v is a vacancy.", "notes_with_values_in_HSE06_unless_they_name_another_method": [], "band_gap_eV": {"HSE06": 2.84, "PBE0": 3.55, "r2SCAN": 1.77}, "binding_energies": {"at_fixed_charge": [{"reaction": "F_O(+1) + Ga_Sn(0) → F_O–Ga_Sn(+1)", "binding_eV": {"HSE06": 0.49, "PBE0": 0.49}}, {"reaction": "F_O(+1) + Ga_Sn(-1) → F_O–Ga_Sn(0)", "binding_eV": {"HSE06": 0.79, "PBE0": 0.79, "r2SCAN": 0.79, "r2SCAN_in_the_large_cell": 0.79}}], "by_fermi_level_in_HSE06": [{"fermi_level": "the valence band's top", "reaction": "F_O(+1) + Ga_Sn(+1) + e⁻ → F_O–Ga_Sn(+1)", "binding_eV": {"HSE06": 0.13}}, {"fermi_level": "mid-gap", "reaction": "F_O(+1) + Ga_Sn(-1) → F_O–Ga_Sn(0)", "binding_eV": {"HSE06": 0.79}}, {"fermi_level": "the conduction band's bottom", "reaction": "F_O(+1) + Ga_Sn(-1) → F_O–Ga_Sn(0)", "binding_eV": {"HSE06": 0.79}}], "between_neutral_defects_in_HSE06": {"binding_eV": {"HSE06": 2.95}, "with_their_carriers_in_the_crystal": ["F_O(+1)"]}, "further_apart_in_r2SCAN": {"charge": 0, "about": "Some pairings beyond nearest neighbours, on the nearest pair's kinds of site, each relaxed once at its spin, with no search. A negative energy means that it's bound more strongly.", "pairings": [{"sites_apart_Å": 3.61, "energy_above_the_nearest_pair_eV": {"r2SCAN": 0.43}}, {"sites_apart_Å": 3.81, "energy_above_the_nearest_pair_eV": {"r2SCAN": 0.5}}, {"sites_apart_Å": 4.26, "energy_above_the_nearest_pair_eV": {"r2SCAN": 0.47}}, {"sites_apart_Å": 4.26, "energy_above_the_nearest_pair_eV": {"r2SCAN": 0.48}}, {"sites_apart_Å": 4.67, "energy_above_the_nearest_pair_eV": {"r2SCAN": 0.43}}, {"sites_apart_Å": 4.83, "energy_above_the_nearest_pair_eV": {"r2SCAN": 0.46}}, {"sites_apart_Å": 4.83, "energy_above_the_nearest_pair_eV": {"r2SCAN": 0.47}}]}}, "stable_charges_in_HSE06": [1, 0], "charge_transition_levels": [{"transition": "(+1/0)", "above_valence_band_eV": {"HSE06": 0.38, "PBE0": 0.77}, "below_conduction_band_in_HSE06_eV": 2.46}], "parts_alone": {"F_O": {"stable_charges_in_HSE06": [1], "charge_transition_levels": []}, "Ga_Sn": {"stable_charges_in_HSE06": [1, 0, -1], "charge_transition_levels": [{"transition": "(+1/0)", "above_valence_band_eV": {"HSE06": 0.36, "PBE0": 0.75}, "below_conduction_band_in_HSE06_eV": 2.48}, {"transition": "(0/-1)", "above_valence_band_eV": {"HSE06": 0.68, "PBE0": 1.08, "r2SCAN": 0.15, "r2SCAN_in_the_large_cell": 0.14}, "below_conduction_band_in_HSE06_eV": 2.16}]}}, "states": [{"method": "HSE06", "charge": 2, "stable_for_fermi_levels_eV": null, "net_spin_μB": 2, "structure": "One F lies on a 3-fold site of O, with 2 Sn at 2.15 to 2.17 Å, 1 Ga at 2.35 Å and 1 O at 2.60 Å. One Ga lies 0.41 Å from a 6-fold site of Sn, with 5 O at 1.85 to 2.18 Å and 1 F at 2.35 Å. Those two atoms are 2.35 Å apart. Its largest moments, in μB, are 0.94 on O and 0.92 on O.", "energy_eV": {"HSE06": 2002.83}, "of_which_Kumagai_Oba_correction_eV": 0.386}, {"method": "HSE06", "charge": 1, "stable_for_fermi_levels_eV": [0.0, 0.38], "net_spin_μB": 1, "structure": "One F lies on a 3-fold site of O, with 2 Sn at 2.14 to 2.15 Å, 1 Ga at 2.36 Å and 1 O at 2.63 Å. One Ga lies 0.32 Å from a 6-fold site of Sn, with 5 O at 1.89 to 2.18 Å and 1 F at 2.36 Å. Those two atoms are 2.36 Å apart. Its largest moments, in μB, are 0.90 on O.", "energy_eV": {"HSE06": 2002.735}, "of_which_Kumagai_Oba_correction_eV": 0.047, "nearest_atoms": ["F 0.58 -0.58 0.84", "Ga -0.58 0.58 -0.84", "O -1.31 1.31 -2.42", "O -1.27 1.27 0.78", "O 1.02 1.73 -0.82", "O -1.71 -1.04 -0.82", "Sn -0.43 0.43 2.43", "Sn 2.10 -2.11 0.80", "O 0.54 -0.54 -2.32", "O 2.92 -1.10 2.38", "O 1.09 -2.94 2.38", "O -1.78 -1.09 2.39", "O 1.08 1.79 2.39"], "next_state_found": {"method": "HSE06", "higher_by_eV": {"HSE06": 0.06}, "net_spin_μB": 1, "structure": "One F lies on a 3-fold site of O, with 2 Sn at 2.15 Å, 1 Ga at 2.32 Å and 1 O at 2.57 Å. One Ga lies 0.31 Å from a 6-fold site of Sn, with 5 O at 1.87 to 2.19 Å and 1 F at 2.32 Å. Those two atoms are 2.32 Å apart. Its largest moments, in μB, are 0.91 on O."}}, {"method": "HSE06", "charge": 0, "stable_for_fermi_levels_eV": [0.38, 2.84], "net_spin_μB": 0, "structure": "One F lies on a 3-fold site of O, with 2 Sn at 2.14 to 2.15 Å, 1 Ga at 2.31 Å and 1 O at 2.59 Å. One Ga lies on a 6-fold site of Sn, with 5 O at 1.90 to 2.01 Å and 1 F at 2.31 Å. Those two atoms are 2.31 Å apart.", "energy_eV": {"HSE06": 2003.116}, "of_which_Kumagai_Oba_correction_eV": 0, "nearest_atoms": ["F 0.53 -0.53 0.88", "Ga -0.53 0.53 -0.88", "O -1.36 1.37 -2.37", "O -1.30 1.30 0.78", "O -1.82 -0.99 -0.75", "O 0.99 1.82 -0.75", "O 0.46 -0.47 -2.31", "Sn 2.04 -2.05 0.84", "Sn -0.50 0.50 2.46", "O 2.87 -1.04 2.42", "O 1.03 -2.88 2.42", "O 2.87 -1.04 -0.73"]}], "search": {"charges_tried": [-2, -1, 0, 1, 2], "r2SCAN_relaxations_in_the_small_cell": 194, "r2SCAN_relaxations_in_the_main_cell": 13, "HSE06_relaxations": 10}, "host_crystal": {"lattice": "relaxed in r²SCAN", "primitive_cell_Å": ["0.0000 0.0000 3.2003", "4.7600 0.0000 0.0000", "0.0000 4.7600 0.0000"], "atoms_Å": ["Sn 0.0000 0.0000 0.0000", "Sn 2.3800 2.3800 1.6002", "O 1.4560 1.4560 0.0000", "O 3.3040 3.3040 0.0000", "O 0.9240 3.8361 1.6002", "O 3.8361 0.9240 1.6002"], "static_permittivity_in_r2SCAN_xx_yy_zz": [11.9, 11.9, 9.6], "supercells": {"small": {"atoms": 72, "nearest_image_Å": 9.6}, "main": {"atoms": 120, "nearest_image_Å": 12.4, "matrix": [[-2, 2, -1], [2, -1, -2], [-2, -2, 1]], "k_point": [0.188, -0.23, 0.25]}, "large": {"atoms": 288, "nearest_image_Å": 16.5}}}, "run_times": ["search of many r²SCAN relaxations, four at a time, in the small cell, 8 runs (72 atoms): 299 to 1,037 s each on 16 vCPUs (AMD EPYC, Intel Xeon).", "r²SCAN relaxation, in the main cell, 21 runs: 39 to 237 s each on 8 vCPUs (AMD EPYC, Intel Xeon).", "HSE06 band edges, in the primitive cell (6 atoms): 9 s on 32 vCPUs (AMD EPYC).", "r²SCAN band edges, in the primitive cell, 2 runs (6 atoms): 8 s each on 32 vCPUs (AMD EPYC).", "HSE06 relaxation, in the main cell, 11 runs: 6 to 15 s each on one H100.", "r²SCAN relaxation, in the large cell, 2 runs: 4 to 5 s each on one H100.", "PBE0 relaxation, in the main cell, 4 runs: 6 to 8 s each on one H100.", "PBE0 band edges, in the primitive cell (6 atoms): 8 s on 32 vCPUs (AMD EPYC)."]}